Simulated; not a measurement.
{"film": "amorphous In–Zn oxide (In:Zn = 1:2)", "defect": "none", "method": "Plane-wave PAW DFT in VASP 6.6.1, with the potentials In_d, Ga_d_GW, Zn, O and H, at 450 eV, in a periodic amorphous cell of about 72 metal atoms, made self-consistent at the one k-point (¼, ¼, ¼). Each run begins with a rough one in PBEsol, which in a charged cell gives a BRMIX warning, as it starts from neutral atoms. Every run is a single point at a structure that r²SCAN relaxed in our DFT code, in a cell that a learned potential had quenched. r²SCAN and LAK are meta-GGAs, and HSE06 is a screened hybrid. A quadrupole coupling, as NMR sees it, is C_Q = eQV_zz/h, where V_zz is the largest principal value in size of the electric field gradient at the nucleus, with the atoms at rest and no spin. η is that tensor's asymmetry, from 0 to 1, and near 1 the sign of C_Q means little. Q is 2.85783 for ²H, −25.58 for ¹⁷O, 772 for ¹¹⁵In, 107 for ⁷¹Ga and 122 for ⁶⁷Zn, in mb (Pyykkö, Mol. Phys. 116, 1328, 2018), the last good to 8%. The cores are frozen, so their polarisation is left out. Semicore r²SCAN frees the s and p shells under the metals' d shells, with their _sv_GW potentials at 520 eV. In, Ga and Zn count as bonded to O within 2.65, 2.35 and 2.5 Å, and to H within 2.45, 2.2 and 2.25, and H to O within 1.3.", "film's_making": "The film is modelled by 7 cubic, periodic and stoichiometric cells of 156 atoms, with no surface and no hydrogen of their own. A learned potential cooled each from a melt, at 10 K/ps from 1,900 to 700 K, at no pressure. 1 more of this film's cells was dropped for beginning to crystallise. r²SCAN relaxed the cells to zero pressure, though a cube keeps a shear stress of about 1 GPa, and aged them: it put a vacancy (neutral, and +2) or a proton at each O, or a hydride beside each metal atom, relaxed, undid that and relaxed again, and kept any form that was over 0.04 eV lower with no O–O or metal–metal bond. A wider search can still find lower ones. A sputtered or ALD film isn't made so, and its structure may differ.", "known_errors": "Against PySCF's r²SCAN with all electrons in 11 small molecules, the gradients at In, Ga and Zn were on average 10 to 12% too small with the usual potentials, and 2 to 4% with semicore ones, which free the next s and p shells. With either they were about 4% too small at O, and 3% too large at H. In four cells of amorphous InGaZnO₄, semicore potentials raised In's by 10%, Ga's by 9% and Zn's by 4%. No value here is corrected for that. In five defects' cells with the usual potentials, a cutoff of 600 eV or four k-points moved an element's in r²SCAN by under 1% on average. No larger cell was tried, and no second code has repeated a film.", "lab_check": "Against seven measured couplings of Zn, Ga and O in crystalline oxides and hydroxides, r²SCAN's median miss was 20%, which misses our bar of 15%, LAK's 20% and HSE06's 18%. r²SCAN's were 20 to 26% too small at three Ga, 43% at the one Zn, and up to 17% too large at three O. With semicore potentials, which we tried afterwards, its median miss was 18%. We found none at In or H, or in a film.", "series": "Quadrupole couplings: perfect cells of amorphous In–Zn oxide (In:Zn = 1:2)", "cell": {"name": "cell 6", "atoms": "In24 Zn48 O84", "side_Å": 12.61, "film's_density_g/cm³": 6.17}, "¹¹⁵In": {"columns": "the atom (and its neighbours), its shortest and longest bonds in Å, C_Q in MHz in r²SCAN, LAK, HSE06 and semicore r²SCAN, and η in r²SCAN", "rows": ["0 (5 O) 2.08 2.25 223 221 239 254 0.77", "1 (5 O) 2.07 2.22 376 369 398 418 0.23", "2 (5 O) 2.07 2.25 -237 -236 -250 -244 0.84", "3 (5 O) 2.05 2.39 254 250 266 283 0.56", "4 (5 O) 2.07 2.51 -146 -145 -153 -156 0.60", "5 (6 O) 2.08 2.31 -200 -198 -209 198 0.86", "6 (6 O) 2.12 2.34 -105 -103 -110 -113 0.95", "7 (5 O) 2.10 2.24 156 156 166 187 0.51", "8 (6 O) 2.10 2.51 -236 -234 -247 -245 0.97", "9 (5 O) 2.08 2.28 293 289 313 323 0.49", "10 (5 O) 2.08 2.20 179 178 189 198 0.91", "11 (5 O) 2.13 2.20 248 246 262 274 0.45", "12 (6 O) 2.06 2.61 -226 -225 -237 -229 0.23", "13 (5 O) 2.07 2.28 -193 -192 -203 -208 0.88", "14 (6 O) 2.05 2.27 160 159 168 174 0.63", "15 (6 O) 2.18 2.29 -148 -146 -158 -174 0.80", "16 (5 O) 2.10 2.20 98 96 103 -108 0.95", "17 (6 O) 2.11 2.29 -135 -135 -142 -149 0.41", "18 (5 O) 2.07 2.31 -190 -188 -200 219 0.94", "19 (5 O) 2.10 2.26 -180 -179 -191 -201 0.49", "20 (6 O) 2.00 2.48 -340 -338 -359 -360 0.64", "21 (6 O) 2.12 2.30 108 106 112 107 0.77", "22 (5 O) 2.07 2.28 282 279 297 311 0.92", "23 (5 O) 2.08 2.18 154 152 166 174 0.85"], "mean_size_of_C_Q_MHz": {"all": {"r²SCAN": 203, "LAK": 201, "HSE06": 214, "semicore r²SCAN": 221}, "the 15 with 5 O": {"r²SCAN": 214, "LAK": 212, "HSE06": 226, "semicore r²SCAN": 237}, "the 9 with 6 O": {"r²SCAN": 184, "LAK": 183, "HSE06": 193, "semicore r²SCAN": 194}}}, "⁶⁷Zn": {"columns": "the atom (and its neighbours), its shortest and longest bonds in Å, C_Q in MHz in r²SCAN, LAK, HSE06 and semicore r²SCAN, and η in r²SCAN", "rows": ["24 (4 O) 1.98 2.06 15.8 16.2 16.0 17.2 0.82", "25 (4 O) 1.88 2.28 33.1 33.7 33.8 32.8 0.54", "26 (4 O) 1.95 2.03 15.4 15.7 15.9 16.3 0.88", "27 (4 O) 1.92 2.09 -24.0 -24.2 -24.8 -23.6 0.79", "28 (4 O) 1.89 2.07 27.4 27.9 28.1 27.1 0.69", "29 (4 O) 1.95 2.07 -16.0 16.3 -16.6 -17.5 0.97", "30 (4 O) 1.99 2.10 15.4 15.8 15.7 16.2 0.13", "31 (4 O) 1.96 2.08 -18.7 -19.1 -19.3 -18.8 0.27", "32 (4 O) 1.95 2.03 -14.8 -15.0 -15.4 -14.2 0.92", "33 (4 O) 1.90 2.16 -30.0 -30.3 -31.4 -31.0 0.67", "34 (4 O) 1.95 2.02 -15.7 -16.0 -16.5 -15.5 0.17", "35 (4 O) 1.93 2.13 19.6 20.0 19.9 19.8 0.67", "36 (4 O) 1.87 2.13 -26.4 -26.6 -28.1 -26.9 0.25", "37 (4 O) 1.94 2.03 15.9 16.1 16.2 16.3 0.84", "38 (4 O) 1.94 2.01 -10.9 -11.1 -11.4 -10.3 0.91", "39 (4 O) 1.92 2.19 -22.0 -22.5 -23.0 -23.2 0.74", "40 (4 O) 1.91 2.04 29.7 30.3 30.1 31.1 0.62", "41 (5 O) 1.99 2.29 12.6 12.9 13.1 12.3 0.90", "42 (4 O) 1.83 2.07 -28.3 -28.6 -29.8 -28.0 0.63", "43 (4 O) 1.96 2.02 27.5 28.1 27.8 28.8 0.32", "44 (4 O) 1.90 2.06 28.1 28.6 28.5 28.6 0.15", "45 (4 O) 1.94 2.04 -19.1 19.4 -20.0 -20.1 1.00", "46 (4 O) 1.93 1.99 16.5 17.0 17.0 16.3 0.47", "47 (5 O) 1.98 2.14 11.2 11.4 11.2 12.2 0.55", "48 (4 O) 1.90 2.05 -20.0 -20.4 -21.0 -20.9 0.39", "49 (4 O) 1.90 2.09 26.0 26.3 26.4 26.4 0.44", "50 (4 O) 1.96 2.01 32.9 33.6 33.2 34.6 0.13", "51 (5 O) 2.02 2.19 20.5 21.0 20.6 20.8 0.31", "52 (4 O) 1.90 2.03 19.9 20.1 20.2 19.7 0.36", "53 (4 O) 1.96 1.99 -10.2 -10.4 -10.5 -10.4 0.76", "54 (4 O) 1.95 2.07 15.7 15.9 15.9 15.6 0.23", "55 (4 O) 1.90 2.00 24.8 25.2 25.3 25.3 0.48", "56 (5 O) 1.98 2.21 12.3 12.7 12.5 12.3 0.78", "57 (4 O) 1.95 2.01 6.0 6.1 6.1 -6.9 0.93", "58 (4 O) 1.92 2.05 15.9 16.2 -16.6 -17.3 0.99", "59 (4 O) 1.93 2.10 16.7 16.9 17.2 17.2 0.96", "60 (4 O) 1.94 2.02 21.3 21.7 -22.0 22.5 0.97", "61 (4 O) 1.96 2.04 -6.5 -6.7 -6.6 -6.7 0.26", "62 (4 O) 1.96 2.01 -10.4 -10.5 -10.8 -11.1 0.49", "63 (4 O) 1.86 2.03 29.3 29.8 29.8 30.5 0.69", "64 (4 O) 1.93 2.00 -4.8 -4.9 -5.0 -5.2 0.23", "65 (5 O) 1.97 2.20 11.3 11.7 11.7 10.7 0.72", "66 (4 O) 1.90 2.02 21.6 21.9 21.9 22.4 0.56", "67 (4 O) 1.94 2.06 -24.2 -24.6 -25.5 -24.8 0.40", "68 (4 O) 1.87 2.09 26.6 27.1 27.3 26.9 0.68", "69 (5 O) 1.95 2.45 -22.3 -22.7 -23.2 -24.3 0.28", "70 (4 O) 1.92 2.02 -15.5 -15.8 -16.2 -15.5 0.58", "71 (4 O) 1.93 2.03 17.4 17.7 17.8 18.1 0.84"], "mean_size_of_C_Q_MHz": {"all": {"r²SCAN": 19.3, "LAK": 19.6, "HSE06": 19.9, "semicore r²SCAN": 19.8}, "the 42 with 4 O": {"r²SCAN": 19.9, "LAK": 20.2, "HSE06": 20.5, "semicore r²SCAN": 20.4}, "the 6 with 5 O": {"r²SCAN": 15.0, "LAK": 15.4, "HSE06": 15.4, "semicore r²SCAN": 15.4}}}, "¹⁷O": {"columns": "the atom (and its neighbours), its shortest and longest bonds in Å, C_Q in MHz in r²SCAN, LAK, HSE06 and semicore r²SCAN, and η in r²SCAN", "rows": ["72 (InZn3) 1.96 2.13 3.52 3.41 3.61 3.50 0.07", "73 (In4) 2.09 2.31 2.08 1.92 2.23 2.06 0.18", "74 (InZn3) 1.96 2.17 -1.18 -1.15 -1.18 -1.16 0.47", "75 (InZn3) 1.90 2.26 -2.12 -2.01 -2.26 -2.13 0.58", "76 (Zn4) 1.93 2.03 1.74 1.71 -1.78 1.73 0.99", "77 (Zn4) 1.92 2.04 4.68 4.41 4.83 4.66 0.44", "78 (Zn4) 1.83 2.13 2.29 2.17 2.34 2.29 0.50", "79 (In3Zn) 1.97 2.28 -2.18 -2.05 -2.36 -2.18 0.76", "80 (Zn4) 1.95 2.10 1.98 1.83 2.03 1.97 0.55", "81 (InZn3) 1.94 2.07 -2.67 -2.49 -2.81 -2.66 0.67", "82 (In2Zn2) 1.94 2.34 -2.10 -1.98 -2.19 -2.08 0.65", "83 (In2Zn2) 1.92 2.25 1.52 1.48 -1.61 1.52 0.93", "84 (In2Zn2) 2.08 2.20 -2.76 -2.58 -3.01 -2.76 0.29", "85 (In2Zn2) 1.96 2.18 -1.37 -1.25 -1.50 -1.36 0.68", "86 (InZn2) 1.94 2.10 3.56 3.28 3.74 3.56 0.38", "87 (In2Zn2) 1.95 2.61 1.68 1.61 1.74 1.66 0.47", "88 (In2Zn2) 1.98 2.21 2.75 -2.58 2.94 2.74 0.97", "89 (Zn4) 1.93 2.00 2.44 2.30 2.57 2.43 0.53", "90 (InZn3) 1.94 2.10 -1.62 -1.55 -1.73 -1.61 0.51", "91 (In2Zn2) 1.99 2.14 -2.56 -2.37 -2.68 -2.55 0.64", "92 (InZn3) 1.98 2.08 -3.28 -3.04 -3.52 -3.27 0.55", "93 (In3) 2.07 2.19 4.61 4.24 4.92 4.62 0.32", "94 (InZn4) 2.01 2.29 1.44 1.44 1.47 1.43 0.44", "95 (In2Zn2) 1.95 2.39 2.65 2.42 2.78 2.64 0.70", "96 (InZn2) 1.90 2.07 5.34 4.99 5.58 5.33 0.33", "97 (In2Zn2) 2.01 2.17 -1.22 -1.15 -1.25 -1.20 0.49", "98 (In2Zn2) 1.99 2.18 2.74 2.51 2.96 2.75 0.43", "99 (InZn3) 1.94 2.24 3.82 3.62 3.92 3.80 0.50", "100 (InZn3) 1.96 2.19 -2.02 -1.87 -2.18 -2.02 0.44", "101 (In2Zn) 1.98 2.08 -4.06 -3.78 -4.32 -4.04 0.47", "102 (InZn3) 1.95 2.15 -2.35 -2.25 -2.45 -2.34 0.85", "103 (InZn3) 1.95 2.13 -3.17 -3.03 -3.33 -3.16 0.89", "104 (InZn3) 1.96 2.20 -2.21 -2.10 -2.28 -2.19 0.70", "105 (InZn3) 1.99 2.24 2.28 2.17 2.40 2.26 0.27", "106 (In2Zn2) 1.94 2.20 -2.05 -1.87 -2.18 -2.04 0.70", "107 (InZn3) 1.92 2.22 -2.05 -1.97 -2.08 -2.03 0.19", "108 (In2Zn2) 1.99 2.25 2.18 2.07 2.29 2.18 0.56", "109 (InZn3) 2.05 2.16 5.72 5.36 6.00 5.71 0.30", "110 (In3Zn) 2.12 2.28 -2.79 -2.64 -2.95 -2.77 0.79", "111 (In3) 2.10 2.19 3.50 3.24 3.76 3.50 0.75", "112 (In2Zn2) 1.97 2.25 5.52 5.12 5.82 5.53 0.71", "113 (In2Zn2) 1.98 2.22 -2.59 -2.31 -2.89 -2.59 0.92", "114 (InZn3) 1.94 2.18 2.70 2.55 2.84 2.69 0.76", "115 (Zn4) 1.92 2.02 -3.83 -3.69 -3.92 -3.81 0.51", "116 (In2Zn2) 1.98 2.15 1.82 1.75 -1.98 1.81 0.99", "117 (In2Zn2) 1.99 2.29 0.78 -0.68 0.94 0.79 0.92", "118 (InZn3) 1.99 2.30 -2.15 -1.98 -2.29 -2.15 0.18", "119 (In2Zn2) 1.92 2.26 2.31 2.19 2.43 2.29 0.69", "120 (InZn3) 1.95 2.16 2.19 1.93 2.33 2.18 0.53", "121 (In2Zn2) 1.95 2.29 -1.76 -1.67 -1.87 -1.75 0.82", "122 (InZn3) 1.94 2.20 1.70 1.55 1.82 1.69 0.11", "123 (InZn3) 1.95 2.18 -1.49 -1.42 -1.45 -1.47 0.25", "124 (In2Zn2) 1.92 2.18 -1.26 1.18 -1.34 -1.24 0.95", "125 (In2Zn) 2.02 2.12 4.51 4.15 4.74 4.50 0.28", "126 (In2Zn2) 1.99 2.11 2.61 2.46 2.77 2.61 0.90", "127 (In2Zn2) 1.98 2.24 2.42 2.23 2.45 2.39 0.52", "128 (In2Zn2) 1.97 2.23 2.00 1.91 2.14 2.00 0.79", "129 (InZn3) 1.95 2.51 4.71 4.53 4.81 4.69 0.20", "130 (Zn3) 1.86 1.90 -2.96 -2.77 -3.05 -2.96 0.95", "131 (InZn3) 1.96 2.28 -1.29 -1.13 -1.46 -1.29 0.81", "132 (In3Zn) 2.10 2.45 3.83 3.59 4.06 3.81 0.70", "133 (In2Zn2) 2.00 2.18 -3.27 -3.14 -3.49 -3.25 0.67", "134 (In4) 2.06 2.25 -2.82 -2.63 -3.00 -2.80 0.79", "135 (InZn2) 1.88 2.07 3.99 3.71 4.18 3.99 0.42", "136 (InZn3) 1.98 2.05 -2.08 -1.85 -2.27 -2.08 0.87", "137 (In2Zn2) 2.02 2.08 2.45 2.23 2.63 2.45 0.43", "138 (InZn3) 2.01 2.17 -1.05 -1.06 -1.08 -1.03 0.49", "139 (In2Zn2) 1.95 2.48 2.07 1.99 2.11 2.04 0.52", "140 (In2Zn2) 2.06 2.13 1.75 1.58 1.92 1.75 0.87", "141 (InZn3) 1.94 2.19 2.65 2.51 2.77 2.64 0.89", "142 (InZn3) 1.94 2.11 1.67 1.64 1.68 1.66 0.69", "143 (In3Zn) 1.99 2.27 -1.92 -1.77 -2.05 -1.92 0.70", "144 (InZn3) 1.90 2.08 -2.51 -2.43 -2.60 -2.50 0.17", "145 (In2Zn2) 1.94 2.44 2.80 2.65 2.94 2.80 0.39", "146 (In2Zn2) 1.95 2.51 2.88 2.67 3.07 2.87 0.92", "147 (Zn4) 1.91 2.07 2.04 1.94 2.12 2.03 0.38", "148 (InZn3) 1.93 2.14 2.27 2.16 2.31 2.25 0.49", "149 (Zn3) 1.87 1.91 4.95 4.70 5.03 4.94 0.29", "150 (In2Zn2) 2.04 2.13 -2.04 -1.82 -2.24 -2.03 0.96", "151 (In2Zn) 2.03 2.13 -4.04 -3.67 -4.36 -4.04 0.88", "152 (InZn3) 1.99 2.23 4.32 4.07 4.48 4.30 0.14", "153 (In2Zn2) 1.90 2.31 -2.13 -2.01 -2.20 -2.12 0.29", "154 (In3Zn) 2.05 2.28 -2.77 -2.59 -2.91 -2.76 0.82", "155 (In2Zn2) 1.98 2.23 4.43 4.17 4.63 4.42 0.31"], "mean_size_of_C_Q_MHz": {"all": {"r²SCAN": 2.66, "LAK": 2.5, "HSE06": 2.8, "semicore r²SCAN": 2.65}, "the 10 with 3 metals": {"r²SCAN": 4.15, "LAK": 3.85, "HSE06": 4.37, "semicore r²SCAN": 4.15}, "the 73 with 4 metals": {"r²SCAN": 2.47, "LAK": 2.32, "HSE06": 2.6, "semicore r²SCAN": 2.46}}}, "run_times": ["r²SCAN ground state, with core levels and field gradients, in VASP (156 atoms): 397 s on 16 vCPUs (AMD EPYC).", "LAK ground state, with core levels and field gradients, in VASP (156 atoms): 445 s on 16 vCPUs (Intel Xeon).", "HSE06 ground state, with core levels and field gradients, in VASP (156 atoms): 2,470 s on 16 vCPUs (Intel Xeon).", "semicore r²SCAN ground state, with core levels and field gradients, in VASP (156 atoms): 2,393 s on 16 vCPUs (AMD EPYC)."]}